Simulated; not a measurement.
{"formula": "MgZnSe2", "space_group": "Pmn2_1", "property": "point defect", "of": {"defect": "Al on Mg's site"}, "method": {"name": "r²SCAN+rVV10 supercell at one k-point, searched from several starting structures in PBEsol, corrected for its size, and set against HSE06's band edges", "program": "VASP 6.6.1, with our DFT code for the band edges and the permittivity, and pydefect 0.10.1 for the correction", "known_error": "Twenty donors' levels were 0.15 eV from measured ones on average, but the seven deeper than 0.1 eV were 0.4 off and the worst 1.4; formation energies were 0.5 eV off for Schottky and Frenkel pairs, nearly all in halides, and a like calculation of neutral oxygen vacancies was 0.8 eV off."}, "notes": ["Charges from +1 to −1 were calculated, in a supercell of 48 atoms whose images lie 9.8 Å apart. There, at one mean-value k-point, away from Γ, VASP relaxed twelve defect structures with PBEsol, and then, with r²SCAN+rVV10, the best at each charge that the defect held. A relaxation stops, often at its first step in the second functional, once it is predicted to gain under 4 meV more in the first or 8 meV in the second, and that gain is counted. One that runs out of steps may have up to 50 meV left. The size correction (after Kumagai and Oba) uses a static permittivity of 7.6 to 8.2 by axis.", "The remaining notes are on the crystal's structure and ground state.", "The gap in r²SCAN+rVV10 is typically 20 to 30% too narrow, by our tests."], "caution": "Some of these results are doubtful; see the notes after them.", "structure": {"cell": {"a": 4.079, "b": 7.131, "c": 6.657}, "sites": [["Mg", "2a", 0, 0.0864, 0], ["Zn", "2a", 0, 0.4209, 0.499], ["Se", "2a", 0, 0.0958, 0.6168], ["Se", "2a", 0, 0.4262, 0.129]], "relaxed_in": "r²SCAN+rVV10", "starting_structure": "a calculated one from the Alexandria database"}, "values": {"host_band_gap_eV": 3.01, "stable_charges": [1, 0], "transition_levels": [{"charges": "+1/0", "above_valence_band_eV": 2.97, "below_conduction_band_eV": 0.04, "kind": "shallow donor"}], "formation_energy_with_fermi_level_at_valence_band_top_eV": {"+1": -1.86, "0": 1.11, "-1": 4.24}, "formation_energy_with_fermi_level_in_mid_gap_eV": -0.35, "growth_for_these_energies": {"favours_the_defect": "most", "chemical_potentials_from_elements_at_0_K_eV": {"Al": -0.1, "Mg": -1.29}, "in_equilibrium_with": ["the phases into which the crystal would decompose, in its place", "elemental Zn", "solid MgSe from the Materials Project", "solid ZnSe from the Materials Project", "solid ZnAl₂Se₄ from the Materials Project"]}}, "ground_state": {"method": "r²SCAN+rVV10", "program": "our DFT code", "energy_above_hull_meV_per_atom": 27, "magnetic_order": "none"}, "notes_on_the_results": {"notes": ["Aligned by the mean electrostatic potential, HSE06's valence-band top lies 0.34 eV below r²SCAN+rVV10's, and its conduction-band bottom 0.18 eV above r²SCAN+rVV10's, whose gap is 2.50 eV with the supercell's settings. Unless it is said below, a deep level stays put while those edges move, so its depth changes by that edge's shift.", "The level (+1/0) is shallow: no deeper state of its electron was found by a search that began in PBEsol, and a hydrogen-like model with a calculated band mass of 0.18 free-electron masses binds it by roughly 0.04 eV. No negative state was found to be stable in the gap (though the crossing (+1/−1) lies only 0.04 eV inside the conduction band).", "At a charge of +1, it has 4 Se at 2.40 to 2.43 Å, where Mg had 4 Se at 2.54 to 2.57 Å.", "At a charge of −1 it or the atoms near it can rearrange, but the best such structure that was found misses being stable by 0.12 eV where it comes nearest: it has 1 Zn at 2.45 Å and 4 Se at 2.46 to 2.89 Å, where Mg had 4 Se at 2.54 to 2.57 Å, and lies 0.7 Å off the site, and one Zn atom has moved 1.4 Å towards the defect's site.", "These energies put the crystal 27 meV per atom above its competing phases of other formulas, which is within the functional's error, so it is taken as level with them, which narrows the chemical potentials' range or fixes them.", "With the Fermi level less than 1.86 eV above the valence-band top its energy is below zero, so it would form until it had pushed the Fermi level back.", "Only the nearest neighbours are listed, so longer bonds may be left out. HSE06 often makes so wide a gap too narrow, by a few tenths of an eV or, in the widest, by over 2 eV, so levels may lie further from one edge or both than is given, and one just inside the true gap may be missed. The edges' error also passes into the formation energies of charged states, and of those with a shallow or localised carrier.", "Another form of this crystal is 3 meV per atom lower, so this one may be unstable to a distortion that this supercell can't hold."]}, "run_times": {"this_property": ["Our DFT code, r²SCAN single point, 2 runs (8 atoms): 9 s (54 k-points) and 15 s (192 k-points) on 4 vCPUs (AMD EPYC).", "Our DFT code, r²SCAN single point with band energies, 3 runs (8 atoms): from 8 s (54 k-points, bands at 4 k-points) to 15 s (108 k-points, bands at 4 k-points) on 4 vCPUs (AMD EPYC), summing to 37 s.", "Our DFT code, HSE06 single point (8 atoms, 54 k-points): 28 s on 16 vCPUs (AMD EPYC).", "Our DFT code, r²SCAN DFPT Γ-point phonons, permittivity and Born charges with their ground state (8 atoms, 90 k-points, further k-points of its own for the field's response): 63 s on 16 vCPUs (AMD EPYC).", "pydefect, finite-size charge corrections, 14 runs: 2 to 3 s each on 4 vCPUs (AMD EPYC), summing to 31 s.", "Its runs, timed or not, include those on the perfect crystal, and any on an element, but not those behind its hull of competing phases."]}}